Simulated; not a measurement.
{"formula": "Cs2KAg3As2", "space_group": "R-3m", "property": "effective masses", "method": {"name": "r²SCAN+rVV10 without spin–orbit coupling or phonons, as the bare bands' conductivity masses, averaged over each edge's carriers at 300 K", "program": "The DFT code and BoltzTraP2 26.3.1", "known_error": "In our tests against HSE06 with spin–orbit coupling, r²SCAN's mean masses were 8% off for the electrons of 12 semiconductors and 13% off for the holes of nine, which were mostly too light."}, "notes": ["A carrier's mass is the harmonic mean over directions.", "The distance to the next band is the least at one k-point, among the states within 0.1 eV of the edge.", "Coordinates of k are in the reciprocal axes of the conventional cell.", "The remaining notes are on the crystal's structure and ground state.", "The gap in r²SCAN+rVV10 is typically 20 to 30% too narrow, by our tests."], "structure": {"cell": {"a": 6.313, "c": 21.737}, "sites": [["Cs", "6c", 0, 0, 0.4095], ["K", "3a", 0, 0, 0], ["Ag", "9d", 0.5, 0, 0.5], ["As", "6c", 0, 0, 0.2481]], "relaxed_in": "r²SCAN+rVV10", "starting_structure": "a calculated one, made by putting other elements into a structure from the Materials Project or the Crystallography Open Database and relaxing it with the learned potential PET-OMat"}, "values": {"electron_mass_mₑ": 0.45, "electron_masses_by_direction_mₑ": {"in the ab plane": 0.33, "along c": 1.9}, "electron_density_of_states_mass_mₑ": 0.62, "effective_density_of_conduction_states_at_300_K_per_cm3": 1.2e+19, "conduction_bottom_at": "zone-boundary point k = (0, 0, 1.5)", "distance_to_the_next_conduction_band_eV": 0.39, "hole_mass_mₑ": 1.4, "hole_masses_by_direction_mₑ": {"in the ab plane": 1.7, "along c": 1.1}, "hole_density_of_states_mass_mₑ": 4.3, "effective_density_of_valence_states_at_300_K_per_cm3": 2.3e+20, "valence_top_at": "near k = (0.19, 0.41, 1)", "distance_to_the_next_valence_band_eV": 0.07}, "ground_state": {"method": "r²SCAN+rVV10", "program": "dft", "energy_above_hull_meV_per_atom": 64, "magnetic_order": "none"}, "run_times": {"this_property": ["r²SCAN+rVV10 single point with band energies, 2 runs (8 atoms, 50 k-points): 12 s (bands at 32 k-points) and 18 s (bands at 67 k-points) on 4 vCPUs (Intel Xeon).", "r²SCAN+rVV10 single point with band energies, 4 runs (8 atoms, 50 k-points): from 11 s (bands at 207 k-points) to 13 s (bands at 320 k-points) on 16 vCPUs (Intel Xeon), summing to 46 s.", "BoltzTraP2, band interpolation and Boltzmann transport (8 atoms, 7 bands, 526 irreducible k-points): 14 s on 4 vCPUs (Intel Xeon).", "Together these used 15 vCPU-minutes."]}}